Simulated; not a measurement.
{"step": "CH2C(O)CH2O* → CH2C(CH2)O* + O*", "face": "Cu(111)", "about": "Part of a network of reactions for the thermal atomic layer deposition of Cu on itself. The slab was cut from the crystal at rev-vdW-DF2's lattice (a = 3.608 Å), and is 6.2 Å thick, with its lowest 50% of atoms held. In rev-vdW-DF2's tests of this slab with Cl, CO and an adatom, a finer k-mesh than the energies' moved an energy of adsorption by up to 0.02 eV (1.4%), a wider cell (where the site was the same) by 0.03 eV (2.2%), and more held layers by 0.04 eV (3.0%), where the percentages are of those energies' mean size.", "method": "Plane-wave PAW DFT in our DFT code. rev-vdW-DF2 made the structures and vibrations, from starts that learned potentials proposed, and r²SCAN+rVV10, optB88-vdW and RPBE are single points on those structures. optB88-vdW is close kin to rev-vdW-DF2, so their agreement shows little, and RPBE has no dispersion, so it binds large fragments too weakly. A star marks what is adsorbed. Each fragment is alone in its cell on a clean face, where a film that grows is crowded and rough. Energies are electronic, with no zero-point energy unless they say so. The slab is Cu64, with its lowest 32 atoms held, in a cell of 0.90 nm² by 22.5 Å, with a dipole correction. Its k-mesh is 2×2 shifted for structures and 4×4 shifted for energies, which are extrapolated from a Gaussian smearing of 0.2 eV. Each energy had a search for lower electronic states. rev-vdW-DF2's also tested for a magnet, and the other methods have spin only where it found one. Wavenumbers are with the slab held still, so by the reduced mass the stretch of a bond to one of its atoms is too low, by up to about half where that atom is much the lighter. Reactants and products are each at their lowest found, and apart, from runs that aren't among those timed here. Atoms count as bonded within 1.22 times the sum of their covalent radii plus 0.1 Å, and hollows of different stacking aren't told apart.", "search": "The learned potential PET-MAD began 18 scans and 40 guesses with the bonds half made, and refined the lowest, which it also tried at 24 other places. Another learned potential climbed from 32 copies of the lowest tops. DFT tried 3 of the lowest paths, and a lower one may exist. Moves between sites and conformers are taken to be faster than the step. One calculator jumped between all these structures, which is the likely cause of any warning on its trajectory's energy.", "known_errors": ["Against 15 barriers of small molecules on Ru, Rh, Ir and NiAl, derived from measurements (three are those of functionals that match molecular beams, one of them RPBE), the mean absolute error was 0.41 eV (46% of the mean size) in rev-vdW-DF2, 0.50 (55%) in r²SCAN+rVV10, 0.35 (39%) in optB88-vdW and 0.16 (18%) in RPBE. On average rev-vdW-DF2 put the 7 from the gas 0.56 eV (77%) too low, the 5 splittings on the surface 0.29 eV (31%) too low and the 3 recombinations 0.28 eV (22%) too high. In rev-vdW-DF2, 29 differences between them of over 0.2 eV (0.87 on average) were 58% off, and 86% had the right sign. So rev-vdW-DF2 missed our pass mark (0.2 eV and 25%, with differences under 50% off and 85% right in sign). RPBE met it. Trends between faces are barely tested. No measured case had a halogen, a precursor or a large ligand, or was on Mo or a silicide.", "A random 162 steps were searched again on PET-MAD alone, about three times as hard and from another seed. In rev-vdW-DF2 its top was over 0.1 eV lower (about 14% of a typical barrier) in 24, and that much higher in 11. Only 10 of the lower ones were converged saddles that lead to the products, and those were at most 0.5 eV lower.", "As a test of the program alone, VASP made r²SCAN+rVV10 single points on the same structures for 1099 steps of smaller fragments without spin. Its barriers differed from our DFT code's by a mean 0.004 eV (0.6% of their mean size), and by at most 0.03."], "outcome": "The top is a saddle that was converged on DFT's forces, with a negative curvature along its mode. DFT relaxations from its two sides gave the structures before and after it. Those could stop at 0.05 eV/Å, so either may be a shelf and no true minimum.", "top_above_the_reactants_eV": {"rev-vdW-DF2": 1.03, "r²SCAN+rVV10": 1.13, "optB88-vdW": 1.01, "RPBE": 0.97, "range": "0.16 eV, 15% of their mean size (0.12 eV without RPBE)"}, "reaction_energy_eV": {"rev-vdW-DF2": 0.27, "r²SCAN+rVV10": 0.13, "optB88-vdW": 0.29, "RPBE": 0.32, "range": "0.19 eV, 75% of their mean size (0.16 eV without RPBE)", "signs": "agree"}, "rates": {"about": "By transition-state theory, at kT/h over the highest in free energy of the top and the two sides, with no tunnelling, diffusion or count of equivalent paths. Where two fragments meet, a constant is per site, and is to be multiplied by both coverages. The adsorbate's atoms vibrate harmonically on a rigid slab, with imaginary modes and those under 50 cm⁻¹ raised to that, which understates the entropy of what is loosely bound.", "°C": [200, 300, 400], "forward": {"rev-vdW-DF2_zero_point_change_to_the_top_eV": -0.09, "rev-vdW-DF2_prefactor_over_the_top_at_300_°C_per_s": "8.1e+12", "log10_rate_constant_per_s": {"rev-vdW-DF2": [2.8, 4.6, 5.9], "r²SCAN+rVV10": [1.8, 3.8, 5.2], "optB88-vdW": [3.1, 4.8, 6.1], "RPBE": [3.5, 5.2, 6.4], "range": [1.7, 1.4, 1.2], "range_without_RPBE": [1.3, 1.0, 0.9]}}, "backward": {"rev-vdW-DF2_zero_point_change_to_the_top_eV": -0.02, "rev-vdW-DF2_prefactor_over_the_top_at_300_°C_per_s": "1.1e+13", "log10_rate_constant_per_s": {"rev-vdW-DF2": [5.1, 6.5, 7.5], "r²SCAN+rVV10": [2.7, 4.5, 5.8], "optB88-vdW": [5.6, 7.0, 7.9], "RPBE": [6.4, 7.6, 8.4], "range": [3.7, 3.1, 2.6], "range_without_RPBE": [2.9, 2.5, 2.1]}}}, "in_rev-vdW-DF2": {"apart": {"CH2C(O)CH2O*": "C to 1 Cu; O to 1 Cu; O to 3 Cu", "CH2C(CH2)O*": "C to 1 Cu (×3); O to 2 Cu", "O*": "O to 3 Cu"}, "along_the_path": {"before": {"eV_against_the_top_on_the_structures_mesh": -1.05, "parting_C6–O9_Å": 1.44, "bonded": "C to 1 Cu; O to 1 Cu; O to 3 Cu"}, "top": {"eV_against_the_top_on_the_structures_mesh": 0.0, "parting_C6–O9_Å": 2.38, "bonded": "C to 1 Cu; O to 1 Cu; O to 3 Cu"}, "after": {"eV_against_the_top_on_the_structures_mesh": -0.85, "parting_C6–O9_Å": 3.94, "bonded": "C to 1 Cu (×3); O to 2 Cu; O to 3 Cu"}}, "at_the_top": {"bonds_to_the_slab_Å": {"C1–Cu(s)": [2.09], "O5–Cu(s)": [1.97], "O9–Cu(s)": [1.9, 1.92, 1.93]}, "own_bonds_Å": {"C1–H2": 1.09, "C1–H3": 1.1, "C1–C4": 1.46, "C4–O5": 1.33, "C4–C6": 1.39, "C6–H7": 1.09, "C6–H8": 1.09}, "bader_charge_e": -1.41, "bader_charges_e": {"C1": -0.2, "H2": 0.03, "H3": 0.02, "C4": 0.64, "O5": -1.1, "C6": 0.01, "H7": 0.04, "H8": 0.07, "O9": -0.93}, "work_function_eV": {"clean": 5.02, "with_it": 4.81}, "d_band_centre_of_the_bonded_atoms_when_clean_eV": -2.44, "largest_move_of_a_slab_atom_Å": 0.15, "wavenumbers_cm-1": "108i 74 83 125 257 298 322 353 395 421 522 596 628 681 820 882 927 967 1015 1272 1303 1398 1453 2904 3051 3080 3184", "structure_Å": "C1 0.00 0.00 2.04; H2 0.32 -0.90 2.57; H3 -1.09 0.14 2.12; C4 0.74 1.22 2.35; O5 0.32 2.37 1.84; C6 1.92 1.18 3.08; H7 2.31 0.24 3.47; H8 2.39 2.11 3.40; O9 3.32 1.47 1.17; Cu(s) 0.76 -0.07 0.09; Cu(s) -0.51 2.31 0.06; Cu(s) 3.35 -0.05 0.04; Cu(s) 2.06 2.35 0.00; Cu(s) 4.70 2.27 0.11"}}, "run_times": ["a search for a fragment's poses with the learned potential PET-MAD (73 atoms): 492 s on 16 vCPUs (Intel Xeon).", "a search for a step's saddles with the learned potential PET-MAD (73 atoms): 1,911 s on 16 vCPUs (Intel Xeon).", "rev-vdW-DF2 search for a saddle and its ends in our DFT code, with the learned potential PET-MAD choosing the steps (73 atoms): 619 s on 16 vCPUs (AMD EPYC).", "rev-vdW-DF2 relaxation of a slab in our DFT code (64 atoms): 33 s on 16 vCPUs (AMD EPYC).", "rev-vdW-DF2 single point on a slab in our DFT code, with a search for lower electronic states, 3 runs (64 to 73 atoms): 61 to 339 s each on 16 vCPUs (AMD EPYC, Intel Xeon).", "r²SCAN+rVV10 single point on a slab in our DFT code, with a search for lower electronic states, 2 runs (64 to 73 atoms): 156 to 604 s each on 16 vCPUs (AMD EPYC, Intel Xeon).", "optB88-vdW single point on a slab in our DFT code, with a search for lower electronic states, 2 runs (64 to 73 atoms): 51 to 65 s each on 16 vCPUs (AMD EPYC).", "RPBE single point on a slab in our DFT code, with a search for lower electronic states, 2 runs (64 to 73 atoms): 42 to 110 s each on 16 vCPUs (AMD EPYC, Intel Xeon).", "searches for saddles and their ends with a learned potential, and not DFT (73 atoms): 20 s on one shared H100.", "rev-vdW-DF2 force constants of an adsorbate by finite differences in our DFT code, 2 runs (73 atoms): 810 to 900 s each on 16 vCPUs (Intel Xeon)."]}